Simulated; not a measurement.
{"formula": "YPdZn2", "space_group": "Cmcm", "property": "orbital make-up of the electronic states", "method": {"name": "r²SCAN, with Löwdin's projections of the states", "program": "our DFT code", "known_error": "In our tests on 61 crystals, our DFT code and VASP agreed within 0.05 eV on a centre and 1 point on a share nine times in ten, but another choice of orbitals often changes a share by 10 to 60% of itself, and typically moves a centre by 0.1 eV, or by 0.3 for an early metal's d and 0.7 for a metal's p."}, "notes": ["Our DFT code projects the states on free atoms' orbitals, made orthogonal by Löwdin's method, and our own script averages over energy, so counts and shares are approximate.", "A shell's centre is the mean energy of the middle 80% of its filled states, over all its element's atoms, and its marks are the means around their 10% and 90% points. Its count includes its share of the bonds, so a formally empty shell has one too.", "In our tests against measurement (in arXiv:1505.05245 and arXiv:2007.11150), r²SCAN put the d states of Zn and Cd 1.6 to 3.2 eV too high.", "Energies are from the Fermi level, and states are counted down to −12 eV, or −17 for Y 4d and Zn 3d. A shell may have gaps between its marks, so its centre is a mean and needn't be a level. Weight in a distant band can pull a mark far out, and the centre too.", "Densities of states are of both spins, and are converged to about 5%, except beside narrow peaks and in dips. Those at the Fermi level are averaged over about 0.1 eV, so beside a steep edge they take in its tail.", "The d shell of Y is wide enough to take in part of the neighbours' states, so its weight in the filled states and at the Fermi level can be too high."], "caution": "Some of these results are doubtful; see the notes after them.", "structure": {"cell": {"a": 4.322, "b": 9.621, "c": 6.982}, "sites": [["Y", "4c", 0, 0.0784, 0.25], ["Pd", "4c", 0, 0.7877, 0.25], ["Zn", "8f", 0, 0.3682, 0.0605]], "relaxed_in": "r²SCAN", "starting_structure": "a calculated one from the Alexandria database"}, "values": {"filled_shells": {"Y 4d": {"electrons_per_atom": 2.4, "centre_eV": -2.37, "lower_mark_eV": -5.9, "upper_mark_eV": -0.3}, "Pd 4d": {"electrons_per_atom": 9.4, "centre_eV": -3.47, "lower_mark_eV": -4.8, "upper_mark_eV": -2.3}, "Zn 3d": {"electrons_per_atom": 10.0, "centre_eV": -7.35, "lower_mark_eV": -7.6, "upper_mark_eV": -7.0}}, "states_at_the_fermi_level_per_eV_per_atom": 0.54, "mean_states_per_eV_per_atom_in_ranges_from_the_fermi_level": {"−1.5 to 0 eV": 0.44, "−0.3 to 0 eV": 0.51, "0 to 0.3 eV": 0.53, "0 to 1.5 eV": 0.46}, "shares_at_the_fermi_level_percent": {"Y 4d": 45, "Pd 4d": 7, "Zn 3d": 1, "the rest": 47}, "states_at_the_fermi_level_per_eV_per_atom_of_its_element": {"Y 4d": 0.98, "Pd 4d": 0.15, "Zn 3d": 0.01}}, "ground_state": {"method": "r²SCAN", "program": "our DFT code", "energy_above_hull_meV_per_atom": 19, "magnetic_order": "none"}, "notes_on_the_results": {"notes": ["Within 1.5 eV of the Fermi level the density of states, per eV and atom and averaged over about 0.1 eV, is highest (0.58) at +0.80 eV. Within 1.5 eV of the Fermi level it is lowest (0.23) at +1.30 eV.", "The rest of the states lies in shells that aren't named, such as most elements' outer s, or in no orbital, as between the atoms. At the Fermi level it is so large that the named shells are a poor description. Most metals' empty p shells aren't projected on, so their neighbours' counts and shares take in part of that weight."]}, "run_times": {"this_property": ["Our DFT code, r²SCAN single point with density of states (8 atoms, 405 k-points, 2,890-point k-mesh for the density of states): 23 s on 16 vCPUs (AMD EPYC)."]}}